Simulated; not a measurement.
{"formula": "Rb4CuCo2O7", "space_group": "P-1", "property": "Bader charges", "method": {"name": "r²SCAN+U (U = 3 eV on Cu and 2.3 eV on Co), with Bader's analysis of the density", "program": "our DFT code", "known_error": "In our tests on over 100 crystals, our DFT code's and VASP's mean charges of an element differed by 0.01 e in the median, and by about 0.3 e at most, in perchlorates, where our DFT code's match a calculation with all the electrons."}, "notes": ["Sites are numbered by element in the order of the structure's list, and are given only where an element's atoms differ by 0.05 e or more.", "A Bader charge is not an oxidation state: in a salt it's usually smaller, and in an alloy it also counts how the atoms share the space.", "Our own script averages the atoms' charges, and gives any maximum of the density on a bond between two like atoms of a non-metal or metalloid to those atoms.", "The remaining notes are on the crystal's structure and ground state.", "In our tests on ten oxides and oxychlorides of divalent Cu, the gap in r²SCAN with a U missed measured ones by 0.4 eV on average, and was from 1.0 too narrow to 0.4 too wide.", "r²SCAN+U can choose the wrong magnetic order, or give one to a crystal that really has none.", "Where Cu is beyond divalent, the gap and the moments can be false: r²SCAN with a U gave both to LaCuO₃, whose films are paramagnetic metals (Wang et al., arXiv:2504.07369, 2025)."], "structure": {"cell": {"a": 6.346, "b": 7.228, "c": 7.24, "alpha": 115.26, "beta": 98.63, "gamma": 106.65}, "sites": [["Rb", "2i", 0.1942, 0.4242, 0.7773], ["Rb", "2i", 0.4515, 0.9423, 0.7202], ["Cu", "1a", 0, 0, 0], ["Co", "2i", 0.2682, 0.4203, 0.2672], ["O", "1h", 0.5, 0.5, 0.5], ["O", "2i", 0.0109, 0.7505, 0.7471], ["O", "2i", 0.2786, 0.6578, 0.2546], ["O", "2i", 0.2972, 0.2118, 0.0311]], "relaxed_in": "r²SCAN+U (U = 3 eV on Cu and 2.3 eV on Co)", "starting_structure": "a calculated one from the Open Quantum Materials Database"}, "values": {"mean_charges_e": {"Rb": 0.86, "Cu": 1.04, "Co": 1.67, "O": -1.12}, "charges_of_unlike_sites_e": {"O1": -1.15, "O2": -1.11, "O3": -1.1, "O4": -1.13}, "mean_basin_volumes_Å3": {"Rb": 26.4, "Cu": 14.6, "Co": 9.2, "O": 17.7}}, "ground_state": {"method": "r²SCAN+U", "program": "our DFT code", "energy_above_hull_meV_per_atom": 46, "magnetic_order": "antiferromagnetic"}, "notes_on_the_results": {"notes": ["The basins leave out 4% of the cell, where the density is under 0.001 electrons per bohr³."]}, "run_times": {"this_property": ["Our DFT code, r²SCAN+U single point with Bader charges (28 atoms, 80 k-points, spin-polarised): 47 s on 16 vCPUs (AMD EPYC)."]}}